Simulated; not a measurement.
{"property": "hyperfine couplings of a paramagnetic defect, as ESR and ENDOR would see them", "host": "monoclinic ZrO₂", "formula": "ZrO2", "defect": "Ta on a site of Zr next to Y on a site of Zr", "symbol": "Ta_Zr–Y_Zr", "charge": 1, "spin_S": "1/2", "method": "Every coupling is calculated by DFT, and not measured, in the plane-wave PAW program VASP 6.6.1 (a patched build), with the tensors as in Szász, Hornos, Marsman and Gali (Phys. Rev. B 88, 075202). Each is under its method's name: the screened hybrid HSE06; DD-PBE0, an unscreened hybrid with a share of 1/ε∞ = 0.206 of exact exchange (with ε∞ from r²SCAN in our DFT code); the meta-GGA r²SCAN; or the GGA PBEsol. With less exact exchange a trapped carrier tends to spread further. The cell has 144 sites, on r²SCAN's lattice from our DFT code, with the Γ point alone, a cutoff of 400 eV and the PAW files O, Ta_sv_GW, Y_sv and Zr_sv_GW. The starting structure and the spin came from an earlier search over sites, shapes and spins, in r²SCAN and HSE06 in our DFT code. HSE06 relaxed it at that spin, aiming at forces under 0.05 eV/Å. Each method was then made self-consistent at that one structure and spin, from HSE06's orbitals. The contact term includes VASP's perturbative term for the core's polarisation at O, which VASP finds with a GGA's potential in every method. It leaves out the frozen core's polarisation at Ta, Y and Zr. No quadrupole coupling is given for Ta, as the field gradient there depends too much on the PAW file or on spin–orbit coupling. The calculation is scalar-relativistic, with no spin–orbit coupling, and so has no g shift and no orbital term. It has no vibrations either. Nuclear spins, moments and abundances are from EasySpin's table, after Stone (IAEA INDC(NDS)-0658 and 0650).", "lab_check": "For nuclei other than transition-metal guests' own, the method passed its check against 73 measured couplings of 45 centres: HSE06's median error in a coupling's size was 7%, with 65 within 30%. DD-PBE0's was 7%, r²SCAN's 10% and PBEsol's 19%. HSE06's median error in 16 measured quadrupole couplings' sizes was 8%, and 58 of 71 centres had the point group of their source's model. Signs weren't checked, and many of the measured values were read from abstracts or from others' tables. Another 8 measured centres have no finished calculation.", "known_error": "In tests in HSE06 on a few centres, the largest coupling of the atom with the most spin changed by up to 7% in a cell twice as large (5 centres, in SiC, AlN, Si₃N₄ and HfO₂), by up to 3% with a higher cutoff and finer grids (9 centres), and by under 1% when relaxed further (10). In the first two of those tests, weaker couplings changed by up to 11% and 6%. All of those were at the Γ point. For five more centres in smaller cells of InGaZnO₄, In₂O₃ and ZnO, three of them at a mean-value point, the higher cutoff and finer grids changed none by over 4%. In narrower gaps the spin reaches further, and the errors are larger: for Se⁺ in Si, in PBEsol, 512 sites on a mesh changed the nearest Si's coupling by about 20%, and a weaker one by over a factor of two. Each PAW file was tested on a few small radicals or free ions, against all-electron X2C in PySCF in the same functional, with the coupling's operator by our own code. Each isotope below has VASP's error in a for the worst test with s-like spin, and for the worst with pure p or d spin, whose a comes from polarisation alone, where there was such a test. Those errors are percentages of the all-electron HSE06 value, and a positive one lies on the side away from zero. With p or d spin, much of r²SCAN's and PBEsol's difference from HSE06 in a is this error in the core's treatment, so b and the atoms' spins compare the functionals more fairly. The field gradients weren't tested in that way. Quadrupole couplings of B, Zn, Ga, Ge and In may be somewhat off. Searching 61 defects again, with three times the random moves, found a lower state at 7 of their 183 stable charges (4%).", "definitions": "Couplings are for H = S·A·I, with the state's whole spin S, and include the sign of the isotope's magnetic moment. The isotropic part a is the contact term. The axial part b is half of the dipolar principal value of largest size, so an axial tensor has a + 2b along its axis and a − b across it. At g = 2, 28.0 MHz splits a line by 1 mT. Vzz is the electric field gradient's principal value of largest size, and η is |Vxx − Vyy|/|Vzz|. In the methods other than HSE06, b and Vzz are from the principal values whose axes lie nearest to HSE06's. An atom's spin is the net spin, in electrons, of all the space that is nearer to it than to any other atom, so a vacancy's is shared among its neighbours. The parts by angular momentum are those within its PAW sphere, which misses much of a diffuse orbital and can take in some of a neighbour's. Places are in Å from the defect's middle. They and the axes are in the Cartesian frame of the primitive cell below. A small v is a vacancy.", "notes": ["No a is given in r²SCAN for Ta. In the other methods it may be well off too, through the PAW file. ", "A small a of Zr is rough, and wasn't used in finding the point group. The couplings were calculated with VASP's fine grid doubled. "], "structure_in_HSE06": {"in_words": "One Ta lies on a 7-fold site of Zr, with 7 O at 1.91 to 2.23 Å. One Y lies on a 7-fold site of Zr, with 7 O at 2.18 to 2.36 Å. Those two atoms are 3.99 Å apart.", "atoms_as_element_x_y_z_spin": ["Ta 1.45 -1.36 -0.20 0.00", "Y -1.45 1.36 0.20 -0.01", "O -0.14 -0.32 -0.45 0.02", "O 0.32 -2.78 0.49 0.00", "O 0.74 -1.98 -2.04 0.00", "O 2.97 -2.42 -1.12 0.00", "O 2.09 0.10 1.16 0.01", "O 0.38 2.46 0.62 0.00", "O 2.55 -2.34 1.42 0.00", "O -2.20 2.86 -1.25 0.00", "O 2.52 0.18 -1.40 0.00", "O -3.03 0.11 1.32 0.01", "O -2.58 0.20 -1.45 0.00", "O -2.61 2.89 1.49 0.00", "O -0.59 0.55 2.24 0.83"]}, "spin_on_all_atoms_by_element": {"HSE06": {"O": 1.04, "Ta": 0.0, "Y": -0.01, "Zr": -0.04}, "DD-PBE0": {"O": 1.04, "Ta": 0.0, "Y": -0.01, "Zr": -0.04}, "r²SCAN": {"O": 1.05, "Ta": 0.0, "Y": -0.01, "Zr": -0.05}, "PBEsol": {"O": 1.05, "Ta": 0.0, "Y": 0.0, "Zr": -0.05}}, "isotopes": {"⁸⁹Y": {"I": "1/2", "γ/2π_MHz/T": -2.095, "natural_abundance_percent": 100.0, "tests_on_radicals": {"with pure d spin": "none", "with s-like spin": {"all_electron_a_in_HSE06_MHz": -782, "VASP's_error_percent": {"HSE06": 3, "r²SCAN": 4, "PBEsol": 3}}, "VASP's_error_in_b_in_HSE06_percent": 8}}, "¹⁸¹Ta": {"I": "7/2", "γ/2π_MHz/T": 5.163, "Q_barn": 3.17, "natural_abundance_percent": 99.988, "tests_on_radicals": {"with pure d spin": {"all_electron_a_in_HSE06_MHz": -978, "VASP's_error_percent": {"HSE06": 28, "r²SCAN": 41, "PBEsol": 19}}}}, "¹⁷O": {"I": "5/2", "γ/2π_MHz/T": -5.774, "Q_barn": -0.0256, "natural_abundance_percent": 0.038, "tests_on_radicals": {"with s-like spin": {"all_electron_a_in_HSE06_MHz": -275, "VASP's_error_percent": {"HSE06": 3, "r²SCAN": 15, "PBEsol": 6}}, "with pure p spin": {"all_electron_a_in_HSE06_MHz": -58.8, "VASP's_error_percent": {"HSE06": 5, "r²SCAN": 69, "PBEsol": 19}}, "VASP's_error_in_b_in_HSE06_percent": 2}}, "⁹¹Zr": {"I": "5/2", "γ/2π_MHz/T": -3.975, "Q_barn": -0.176, "natural_abundance_percent": 11.22, "tests_on_radicals": {"with pure d spin": {"all_electron_a_in_HSE06_MHz": 241, "VASP's_error_percent": {"HSE06": 16, "r²SCAN": 58}}, "with s-like spin": {"all_electron_a_in_HSE06_MHz": -255, "VASP's_error_percent": {"HSE06": -12, "r²SCAN": -9, "PBEsol": -10}}, "VASP's_error_in_b_in_HSE06_percent": 0}}}, "about_the_shells": "No symmetry was imposed on the runs. The approximate point group has those of the crystal's operations that keep the nearby atoms within 0.07 Å (0.2 Å in a flexible network, if its bonds match), and the main spins and their couplings within 15%, in HSE06 or on a mesh if one was run. Spins and tensors are averaged over it, since the supercell and its k-point often have less symmetry than the defect. Where they split like nuclei by more than that, the group found is too low. A shell is the nuclei of one element that lie about as far from the defect's middle and whose principal values match within about 5% of the largest, by symmetry or by chance. Its values are their mean, and its place, neighbours and axis are those of one of them. Only the defect's own atoms, those with the most spin and the most strongly coupled are given, and none that lies nearly as close to the defect's image in the next cell. The values are for one frozen structure, whose spin can be gathered on fewer atoms than ESR finds. A real centre that hops or tunnels between like distortions shows their average, and one on another of the host's sites may differ.", "approximate_point_group": "C1", "shells": [{"nucleus": "⁸⁹Y", "count": 1, "role": "the defect's own", "place_Å": "-1.45 1.36 0.20", "from_the_nearest_atom_with_the_most_spin_Å": 2.36, "neighbours": "7 O at 2.18 to 2.36 Å", "spin_on_each_atom": {"HSE06": -0.005, "DD-PBE0": -0.005, "r²SCAN": -0.006, "PBEsol": -0.004}, "spin_in_its_sphere_in_HSE06": {"s": -0.001, "p": -0.003, "d": -0.007}, "isotropic_a_MHz": {"HSE06": 3.38, "DD-PBE0": 3.22, "r²SCAN": 3.39, "PBEsol": 2.57}, "axial_b_MHz": {"HSE06": 0.12, "DD-PBE0": 0.11, "r²SCAN": 0.13, "PBEsol": 0.05}, "principal_values_in_HSE06_MHz": [3.62, 3.32, 3.19], "axis_of_b_in_HSE06": "-0.45 0.79 -0.41"}, {"nucleus": "¹⁸¹Ta", "count": 1, "role": "the defect's own", "place_Å": "1.45 -1.36 -0.20", "from_the_nearest_atom_with_the_most_spin_Å": 3.71, "neighbours": "7 O at 1.91 to 2.23 Å", "spin_on_each_atom": {"HSE06": -0.001, "DD-PBE0": -0.002, "r²SCAN": -0.002, "PBEsol": -0.003}, "spin_in_its_sphere_in_HSE06": {"s": -0.001, "d": -0.001}, "isotropic_a_MHz": {"HSE06": -3.02, "DD-PBE0": -3.06, "PBEsol": -5.9}, "axial_b_MHz": {"HSE06": 0.2, "DD-PBE0": 0.2, "r²SCAN": 0.16, "PBEsol": 0.12}, "principal_values_in_HSE06_MHz": [-3.35, -3.09, -2.62], "axis_of_b_in_HSE06": "0.72 -0.18 -0.67"}, {"nucleus": "¹⁷O", "count": 1, "role": "the one with the most spin in HSE06", "place_Å": "-0.58 0.55 2.24", "neighbours": "2 Zr at 2.17 to 2.19 Å and 1 Y at 2.36 Å", "spin_on_each_atom": {"HSE06": 0.83, "DD-PBE0": 0.799, "r²SCAN": 0.693, "PBEsol": 0.497}, "spin_in_its_sphere_in_HSE06": {"s": 0.011, "p": 0.657}, "isotropic_a_MHz": {"HSE06": -43.1, "DD-PBE0": -39.2, "r²SCAN": -80.0, "PBEsol": -17.6}, "core's_part_of_a_in_HSE06_MHz": 103, "axial_b_MHz": {"HSE06": -122, "DD-PBE0": -118, "r²SCAN": -103, "PBEsol": -71.7}, "principal_values_in_HSE06_MHz": [-287, 79.0, 78.3], "axis_of_b_in_HSE06": "-0.54 0.73 0.42", "quadrupole_coupling_eQVzz/h_MHz": {"HSE06": -14.8, "DD-PBE0": -14.3, "r²SCAN": -12.3, "PBEsol": -8.21}, "η_in_HSE06": 0.26}, {"nucleus": "¹⁷O", "count": 1, "place_Å": "-0.18 -1.95 3.12", "from_the_nearest_atom_with_the_most_spin_Å": 2.68, "neighbours": "3 Zr at 2.07 to 2.18 Å", "spin_on_each_atom": {"HSE06": 0.06, "DD-PBE0": 0.069, "r²SCAN": 0.084, "PBEsol": 0.09}, "spin_in_its_sphere_in_HSE06": {"s": 0.002, "p": 0.054}, "isotropic_a_MHz": {"HSE06": -9.87, "DD-PBE0": -9.7, "r²SCAN": -14.0, "PBEsol": -6.56}, "core's_part_of_a_in_HSE06_MHz": 8.78, "axial_b_MHz": {"HSE06": -10.4, "DD-PBE0": -11.7, "r²SCAN": -13.8, "PBEsol": -13.9}, "principal_values_in_HSE06_MHz": [-30.7, 0.6, 0.44], "axis_of_b_in_HSE06": "0.20 0.83 -0.52", "quadrupole_coupling_eQVzz/h_MHz": {"HSE06": 0.93, "DD-PBE0": 1.0, "r²SCAN": 1.12, "PBEsol": 1.09}, "η_in_HSE06": 0.84}, {"nucleus": "¹⁷O", "count": 1, "place_Å": "-0.20 3.13 3.19", "from_the_nearest_atom_with_the_most_spin_Å": 2.77, "neighbours": "3 Zr at 2.03 to 2.18 Å", "spin_on_each_atom": {"HSE06": 0.055, "DD-PBE0": 0.061, "r²SCAN": 0.075, "PBEsol": 0.083}, "spin_in_its_sphere_in_HSE06": {"s": 0.002, "p": 0.05}, "isotropic_a_MHz": {"HSE06": -9.61, "DD-PBE0": -9.22, "r²SCAN": -13.1, "PBEsol": -5.94}, "core's_part_of_a_in_HSE06_MHz": 8.06, "axial_b_MHz": {"HSE06": -9.56, "DD-PBE0": -10.5, "r²SCAN": -12.4, "PBEsol": -12.8}, "principal_values_in_HSE06_MHz": [-28.7, -0.24, 0.14], "axis_of_b_in_HSE06": "0.44 0.90 0.04", "quadrupole_coupling_eQVzz/h_MHz": {"HSE06": -1.32, "DD-PBE0": -1.37, "r²SCAN": -1.49, "PBEsol": -1.39}, "η_in_HSE06": 0.76}, {"nucleus": "¹⁷O", "count": 1, "place_Å": "-0.14 -0.32 -0.45", "from_the_nearest_atom_with_the_most_spin_Å": 2.86, "neighbours": "1 Ta at 1.91 Å, 1 Zr at 2.22 Å and 1 Y at 2.23 Å", "spin_on_each_atom": {"HSE06": 0.025, "DD-PBE0": 0.028, "r²SCAN": 0.039, "PBEsol": 0.047}, "spin_in_its_sphere_in_HSE06": {"s": 0.001, "p": 0.023}, "isotropic_a_MHz": {"HSE06": -5.18, "DD-PBE0": -5.0, "r²SCAN": -7.28, "PBEsol": -3.76}, "core's_part_of_a_in_HSE06_MHz": 3.79, "axial_b_MHz": {"HSE06": -4.63, "DD-PBE0": -5.08, "r²SCAN": -6.69, "PBEsol": -7.37}, "principal_values_in_HSE06_MHz": [-14.4, -0.7, -0.39], "axis_of_b_in_HSE06": "-0.28 -0.03 0.96", "quadrupole_coupling_eQVzz/h_MHz": {"HSE06": 0.91, "DD-PBE0": 0.87, "r²SCAN": 0.81, "PBEsol": 0.67}, "η_in_HSE06": 0.69}, {"nucleus": "⁹¹Zr", "count": 1, "place_Å": "1.16 1.81 2.46", "from_the_nearest_atom_with_the_most_spin_Å": 2.17, "neighbours": "7 O at 2.03 to 2.34 Å", "spin_on_each_atom": {"HSE06": -0.015, "DD-PBE0": -0.015, "r²SCAN": -0.016, "PBEsol": -0.012}, "spin_in_its_sphere_in_HSE06": {"s": -0.002, "p": -0.001, "d": -0.011}, "isotropic_a_MHz": {"HSE06": 11.6, "DD-PBE0": 9.97, "r²SCAN": 10.1, "PBEsol": 6.95}, "axial_b_MHz": {"HSE06": 0.62, "DD-PBE0": 0.57, "r²SCAN": 0.53, "PBEsol": 0.31}, "principal_values_in_HSE06_MHz": [12.8, 11.4, 10.5], "axis_of_b_in_HSE06": "0.83 0.54 -0.13", "quadrupole_coupling_eQVzz/h_MHz": {"HSE06": 24.5, "DD-PBE0": 24.0, "r²SCAN": 22.2, "PBEsol": 19.9}, "η_in_HSE06": 0.85}, {"nucleus": "¹⁷O", "count": 1, "place_Å": "-1.14 -0.21 4.76", "from_the_nearest_atom_with_the_most_spin_Å": 2.69, "neighbours": "3 Zr at 2.06 to 2.16 Å", "spin_on_each_atom": {"HSE06": 0.024, "DD-PBE0": 0.028, "r²SCAN": 0.044, "PBEsol": 0.06}, "spin_in_its_sphere_in_HSE06": {"s": 0.001, "p": 0.023}, "isotropic_a_MHz": {"HSE06": -2.65, "DD-PBE0": -2.61, "r²SCAN": -5.52, "PBEsol": -2.64}, "core's_part_of_a_in_HSE06_MHz": 3.69, "axial_b_MHz": {"HSE06": -4.52, "DD-PBE0": -5.2, "r²SCAN": -7.53, "PBEsol": -9.54}, "principal_values_in_HSE06_MHz": [-11.7, 2.07, 1.68], "axis_of_b_in_HSE06": "-0.29 -0.65 0.70", "quadrupole_coupling_eQVzz/h_MHz": {"HSE06": -0.53, "DD-PBE0": -0.51, "r²SCAN": -0.66, "PBEsol": -0.01}, "η_in_HSE06": 0.79}], "agreement_between_methods": {"about": "Each is against HSE06. The overlap is 1 − Σ|s − s′|/Σ(|s| + |s′|) over all atoms, and is 1 where their spins are the same. The counts and the mean are over the shells above that have a principal value of 5 MHz or more in HSE06, and the mean is of the changes' sizes, in the principal value whose axis lies nearest to that of HSE06's largest. DD-PBE0 has nearly HSE06's share of exact exchange in this host, so their agreement is little test.", "DD-PBE0": {"overlap_of_the_atoms'_spins": 0.97, "shells_with_the_same_sign_of_a": "6 of 6", "same_strongest_shell": true, "mean_change_in_the_largest_principal_value_percent": 8}, "r²SCAN": {"overlap_of_the_atoms'_spins": 0.86, "shells_with_the_same_sign_of_a": "6 of 6", "same_strongest_shell": true, "mean_change_in_the_largest_principal_value_percent": 33}, "PBEsol": {"overlap_of_the_atoms'_spins": 0.67, "shells_with_the_same_sign_of_a": "6 of 6", "same_strongest_shell": true, "mean_change_in_the_largest_principal_value_percent": 37}}, "host_crystal": {"space_group": "P2_1/c", "primitive_cell_Å": ["5.1534 0.0000 -0.0098", "0.0000 5.2249 0.0000", "-0.8617 0.0000 5.2606"], "supercell_matrix": [[-1, -2, -1], [1, -2, 1], [-2, 1, 1]], "nearest_image_Å": 12.5}, "run_times": ["a rough start in PBEsol or PBEsol+U, an HSE06 relaxation, and the couplings in HSE06 and then in the three other methods, in VASP (144 atoms): 13,478 s on 16 vCPUs (AMD EPYC)."]}